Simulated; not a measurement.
{"formula": "Ba8InGa2", "space_group": "C2/m", "property": "electric field gradients and quadrupole couplings", "method": {"name": "r²SCAN", "program": "dft", "known_error": "In our tests on 74 crystals, none a known magnet or with a U, 83 quadrupole couplings lay typically 10% from the measured ones, but small ones can be far off, and in four salts with nearly degenerate d orbitals Fe's Mössbauer splittings were mostly 1.6 to 3 times too large."}, "notes": ["The gradients are for atoms at rest. Vzz is the tensor's principal value of largest size. A coupling is the size of eQVzz/h, for the isotope's tabulated quadrupole moment Q (Stone, IAEA, INDC(NDS)-0833, 2021). A site's number counts its element's sites in the structure's order.", "Spin–orbit coupling is left out, which can move the gradients at and beside In. In our tests it moved some heavy elements' by next to nothing, and Bi's in Bi₂Se₃ by over half.", "The gradients are those of the magnetic state, whose order, uneven filling of the orbitals or slight distortion can give a site a gradient or an asymmetry that the structure's symmetry forbids. Where it makes a site's atoms differ, the largest is given. An NQR line leaves out the hyperfine field of that order, which would split it."], "caution": "Some of these results are doubtful; see the notes after them.", "structure": {"cell": {"a": 20.917, "b": 5.961, "c": 8.364, "beta": 109.36}, "sites": [["Ba", "4i", 0.1, 0, 0.4526], ["Ba", "4i", 0.1718, 0, 0.9633], ["Ba", "4i", 0.3015, 0, 0.6893], ["Ba", "4i", 0.466, 0, 0.2116], ["In", "2a", 0, 0, 0], ["Ga", "4i", 0.315, 0, 0.3043]], "relaxed_in": "r²SCAN", "starting_structure": "a calculated one from the Alexandria database"}, "values": {"sites": {"Ba1": {"Vzz_1e21_V_per_m2": 6.94, "asymmetry": 0.54, "isotope": "137Ba", "quadrupole_coupling_size_MHz": 39.6, "highest_NQR_line_MHz": 20.7}, "Ba2": {"Vzz_1e21_V_per_m2": -4.94, "asymmetry": 0.06, "isotope": "137Ba", "quadrupole_coupling_size_MHz": 28.2, "highest_NQR_line_MHz": 14.1}, "Ba3": {"Vzz_1e21_V_per_m2": -1.53, "asymmetry": 0.74, "isotope": "137Ba", "quadrupole_coupling_size_MHz": 8.74, "highest_NQR_line_MHz": 4.75}, "Ba4": {"Vzz_1e21_V_per_m2": 8.29, "asymmetry": 0.76, "isotope": "137Ba", "quadrupole_coupling_size_MHz": 47.3, "highest_NQR_line_MHz": 25.8}, "In": {"Vzz_1e21_V_per_m2": 3.31, "asymmetry": 0.48, "isotope": "115In", "quadrupole_coupling_size_MHz": 61.7, "highest_NQR_line_MHz": 10.1}, "Ga": {"Vzz_1e21_V_per_m2": -3.99, "asymmetry": 0.68, "Vzz_axis": "along b", "isotope": "69Ga", "quadrupole_coupling_size_MHz": 16.5, "highest_NQR_line_MHz": 8.86}}}, "ground_state": {"method": "r²SCAN", "program": "dft", "energy_above_hull_meV_per_atom": 10, "magnetic_order": "ferromagnetic"}, "notes_on_the_results": {"notes": ["By Löwdin's projections, Ga's p orbital along the axis of Vzz holds 0.87 electrons, and the two across it 0.77 each on average. These counts move charge from anions to cations, so they compare only between sites with like neighbours, and to about 0.03 electron. In our tests an imbalance of under 0.2 electron followed the gradient poorly.", "At Ba1, Ba2, Ba3, Ba4 and In, a coarser mesh of k-points may change the gradient by up to a quarter, or by 0.04 × 10²¹ V/m² where it is small.", "The remaining notes are on the crystal's structure and ground state.", "DFT often gives a metal weak moments that the real one lacks, so this one's may not be real."]}, "run_times": {"this_property": ["r²SCAN single point with electric field gradients, 2 runs (11 atoms, spin-polarised): 70 s (200 k-points) and 2.6 min (432 k-points) on 16 vCPUs (AMD EPYC).", "r²SCAN single point (11 atoms, 200 k-points, spin-polarised): 1.7 min on 16 vCPUs (AMD EPYC).", "Together these used 87 vCPU-minutes."]}}